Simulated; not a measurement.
{"formula": "MoPd2Au2", "space_group": "P-3m1", "property": "relaxed structure and formation energy", "method": {"name": "r²SCAN", "program": "dft", "known_error": "On alloys and other crystals with few anions or none in our tests, it missed measured formation enthalpies by 0.05 eV per atom and volumes by 1.5% on average. Its competing phases and elements may have used any of our builds. Put on one zero, their energies agreed within 0.13 meV per atom in nine of ten, but about one magnetic run in fifty ended in another state."}, "notes": ["A learned potential took the relaxation's first steps, and DFT finished it. No distortion of lower symmetry was looked for, except any that an order of spins or orbitals brings, so the crystal may be unstable against one.", "The values with spin–orbit coupling rest on a further run, with no atom moved. All the others leave it out.", "The hull is built from a list of measured and predicted phases of these elements, in the same method. Most of those were relaxed by a learned potential and then loosely by DFT, which in a few left the potential's cell as it was.", "In our tests the cohesive energies of 22 transition metals missed by 0.4 eV per atom on average, and a compound carries its elements' errors in proportion.", "The states at the Fermi level are averaged over about 0.1 eV.", "The formation energy is relative to bcc Mo, fcc Pd (ferromagnetic in r²SCAN, unlike the real metal; the moments lower that metal by about 10 meV per Pd atom) and fcc Au.", "Our list of phases has no other structure of this formula, so none was compared."], "structure": {"cell": {"a": 2.806, "c": 11.805}, "sites": [["Mo", "1a", 0, 0, 0], ["Pd", "2d", "1/3", "2/3", 0.1859], ["Au", "2d", "1/3", "2/3", 0.6096]], "relaxed_in": "r²SCAN", "before_relaxation": {"source": "a calculated one from the Alexandria database", "space_group": "P-3m1", "cell": {"a": 2.832, "c": 11.906}, "sites": [["Mo", "1a", 0, 0, 0], ["Pd", "2d", "1/3", "2/3", 0.1852], ["Au", "2d", "1/3", "2/3", 0.6101]]}}, "values": {"formation_energy_eV_per_atom": -0.017, "energy_above_hull_meV_per_atom": 71, "cohesive_energy_eV_per_atom": 4.15, "band_gap_eV": 0.0, "states_at_fermi_level_per_eV_per_atom": 0.85, "unenhanced_sommerfeld_coefficient_mJ_per_K2_per_mol_of_atoms": 2.0, "density_g_per_cm3": 14.5, "volume_Å3_per_atom": 16.09, "magnetic_order": "none", "formation_energy_with_spin_orbit_eV_per_atom": -0.019, "band_gap_with_spin_orbit_eV": 0.0, "states_at_fermi_level_with_spin_orbit_per_eV_per_atom": 0.85, "dimensions_of_bonding": 3, "is_polar": false, "nearest_neighbours_Å": {"Mo–Pd": 2.73, "Au–Au": 2.81}, "neighbours": {"Mo": "6 Pd at 2.73 Å and 6 Mo at 2.81 Å [cuboctahedron]", "Pd": "3 Mo at 2.73 Å, 6 Pd at 2.81 Å and 3 Au at 2.91 Å [cuboctahedron]", "Au": "9 Au (6 at 2.81 and 3 at 3.05 Å) and 3 Pd at 2.91 Å [anticuboctahedron]"}, "lowest_mixture_of_other_formulas": [{"formula": "PdAu", "space_group": "I4_1/amd", "share_of_atoms": 0.8, "formation_energy_eV_per_atom": -0.111, "structure_is_from": "our own calculations"}, {"formula": "Mo", "share_of_atoms": 0.2}], "energy_above_that_mixture_meV_per_atom": 71}, "notes_on_the_results": {"notes": ["No lower state came from starting with parallel or opposed spins."]}, "run_times": {"relaxation_and_ground_state": ["The learned potential PET-MAD, first guess at the structure, which DFT may not use (5 atoms): 14 s on 4 vCPUs (Intel Xeon).", "r²SCAN single point, 13 runs: from 5 s (5 atoms, 128 k-points, spin-polarised) to 18 s (10 atoms, 338 k-points, spin-polarised, light settings) on 4 vCPUs (AMD EPYC), summing to 1.9 min.", "r²SCAN single point, 4 runs (10 atoms, spin-polarised, light settings): from 9 s (288 k-points) to 17 s (384 k-points) on 16 vCPUs (AMD EPYC), summing to 50 s.", "r²SCAN relaxation (5 atoms, 676 k-points, 5 steps): 11 s on 4 vCPUs (AMD EPYC).", "r²SCAN relaxation (5 atoms, 1,500 k-points, 4 steps): 6 s on 16 vCPUs (AMD EPYC).", "r²SCAN single point with band energies (5 atoms, 784 k-points, bands at 338 k-points): 12 s on 4 vCPUs (AMD EPYC).", "r²SCAN single point with density of states (5 atoms, 300 k-points, 2,400-point k-mesh for the density of states): 9 s on 4 vCPUs (AMD EPYC).", "r²SCAN+SOC single point with density of states (5 atoms, 300 k-points, 2,400-point k-mesh for the density of states): 16 s on 16 vCPUs (AMD EPYC).", "Together these used 30 vCPU-minutes."]}}